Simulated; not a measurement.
{"formula": "K3InP2", "space_group": "Ibam", "property": "vacancy", "of": {"defect": "In vacancy", "charge": 0}, "method": {"name": "r²SCAN+rVV10 supercell, relaxed in a fixed cell", "program": "dft", "known_error": "In 25 pure metals the vacancy's energy was 0.3 eV from the measured one on average and up to 1.1 eV off, and five vacancies other than O's in compounds with a gap were 0.2 to 1.1 eV too low; no alloy or metallic compound was checked, and of magnetic compounds only two oxides, whose O vacancies were 0.3 and 0.9 eV too high."}, "notes": ["Only the neutral defect was calculated, though in a crystal with a gap a charged one may cost less.", "The remaining notes are on the crystal's structure and ground state.", "The gap in r²SCAN+rVV10 is typically 20 to 30% too narrow, by our tests."], "values": {"formation_energy_with_its_atom_put_in_its_element_eV": null, "element_as": null, "change_of_net_moment_muB": null}, "structure": {"cell": {"a": 7.57, "b": 14.45, "c": 6.755}, "sites": [["K", "4a", 0, 0, 0.25], ["K", "8j", 0.207, 0.3174, 0], ["In", "4b", 0.5, 0, 0.25], ["P", "8j", 0.1905, 0.5982, 0]], "relaxed_in": "r²SCAN+rVV10", "starting_structure": "a calculated one from the Materials Project"}, "ground_state": {"method": "r²SCAN+rVV10", "program": "dft", "energy_above_hull_meV_per_atom": 0, "magnetic_order": "none"}, "notes_on_the_results": {"notes": ["Its energy isn't settled. Of the 47 atoms over 5.1 Å away, it moves 4 by more than the 0.5 Å that is allowed. The largest such move is P's 0.52 Å, so the supercell may be too small for it, or the crystal unstable. In a supercell of 60 atoms that repeats every 13.0 Å, the calculation gave 3.32 eV for the vacancy, against fcc In (space group Fm-3m). The cell's net moment changed by 1.00 μB. A lone vacancy's energy in this crystal may be very different, so nothing here counts as a value. A learned potential (PET-OMat) gave DFT its first guess. Four further starting structures for DFT had a new bond between two of the vacancy's anions, or one anion moved into the empty site. One of the first kind gave the lowest form."]}, "run_times": {"this_property": ["The learned potential PET-OMat, relaxations of a supercell with a vacancy (59 atoms, 1 defect position): 48 s on 16 vCPUs (AMD EPYC).", "r²SCAN+rVV10 relaxation in a fixed cell, 13 runs (4 k-points): from 45 s (59 atoms, 4 steps) to 2.4 min (59 atoms, 11 steps) on 16 vCPUs (Intel Xeon), summing to 18 min.", "r²SCAN+rVV10 single point, 18 runs (59 atoms, spin-polarised): from 37 s (4 k-points) to 98 s (2×2×2 k-mesh) on 16 vCPUs (Intel Xeon), summing to 17 min.", "r²SCAN+rVV10 single point, 2 runs (12 atoms): 12 s (20 k-points) and 16 s (40 k-points) on 4 vCPUs (Intel Xeon).", "Together these used 9.6 vCPU-hours.", "Its runs, timed or not, include those on the perfect crystal, but not any shared ones behind its element's energy."]}}